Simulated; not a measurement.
{"formula": "Ca2Ta2O7", "space_group": "Fd-3m", "property": "band gap's change with temperature", "method": {"name": "the non-adiabatic theory of Allen, Heine and Cardona, with r²SCAN's electrons and harmonic phonons from displaced atoms in a supercell, and a learned potential's thermal expansion", "program": "VASP 6.6.1, with our DFT code for the Born charges, the electronic permittivity and the expansion's effect on the gap; UPET 0.3.1 for the learned potentials; phonopy 4.13.0 to test the phonons; and our own scripts for the force constants, the longest polar waves, Fröhlich's estimate and the expansion", "known_error": "In our tests on tetrahedral group IV, III–V and II–VI semiconductors, 12 slopes near 300 K were typically 12% off measurement, mostly too gentle, and 15 zero-point shifts 40% off (most against the values in Miglio et al., arXiv:2011.12765), mostly too large in size, but other crystals may err far more: in LiH the method missed nearly all of the gap's measured fall from 0 to 300 K."}, "notes": ["Each shift, and each change of the cell, is from the static crystal, whose atoms are at rest. A band edge's shift is positive upward in energy. The edges' wave vectors are the ground state's, and a real or warm crystal may order its valleys otherwise. Excitons, spin–orbit coupling and the phonons' anharmonicity are left out.", "The thermal expansion is by the quasi-harmonic approximation to first order, in the learned potential PET-OMAD, on a structure that the potential relaxed and DFT didn't. Its strains are put on the cell that is given, and DFT gives their effect on the gap.", "Such potentials' expansions are typically 10 to 20% off measurement, and sometimes far more.", "The phonons were calculated in one supercell, of 88 atoms and with one wave vector for its electrons, and interpolated to a mesh of 10×10×10, with a correction for longer polar waves.", "A broadening of the levels by 20 meV leaves the polar phonons' part of the slope unsure by about 20%, and usually too steep.", "With Ta, spin–orbit coupling can change an edge and its shift.", "Fröhlich's binding, αħω, is what the field of the polar phonons alone would give a carrier at its band edge, and is only for comparison. Its mass is the square of the mean of √m over directions and over the edge's bands, a polar phonon's energy from the edge.", "The gap at 300 K is the ground state's gap without spin–orbit coupling plus the shift, so it has that gap's error.", "The remaining notes are on the crystal's structure and ground state.", "A real form can lie above another if it is made at high pressure or temperature. DFT can also misrank two forms, as r²SCAN puts rutile above anatase, and hcp Co above bcc.", "The gap in r²SCAN is typically 20 to 30% too narrow, by our tests."], "values": {"slope_at_300_K_meV_per_K": -0.66, "zero_point_shift_meV": -538, "shift_at_300_K_meV": -636, "change_from_0_to_300_K_meV": -98, "band_gap_at_300_K_in_r²SCAN_eV": 2.14, "by_vibrations_at_a_fixed_lattice": {"slope_at_300_K_meV_per_K": -0.65, "zero_point_shift_meV": -536, "shift_at_300_K_meV": -632}, "by_thermal_expansion": {"slope_at_300_K_meV_per_K": -0.01, "zero_point_shift_meV": -2, "shift_at_300_K_meV": -3}, "valence_edge_at_a_fixed_lattice": {"at": "Γ", "slope_at_300_K_meV_per_K": 0.39, "zero_point_shift_meV": 290, "shift_at_300_K_meV": 347}, "conduction_edge_at_a_fixed_lattice": {"at": "Γ", "slope_at_300_K_meV_per_K": -0.26, "zero_point_shift_meV": -246, "shift_at_300_K_meV": -285}, "frohlich_coupling": {"hole": 4.2, "electron": 2.5}, "frohlich_binding_meV": {"hole": 324, "electron": 191}, "frohlich_mass_m_e": {"hole": 2.3, "electron": 0.79}, "mean_electronic_permittivity": 4.5, "mean_static_permittivity": 50.8, "mean_polar_phonon_meV": 78, "mean_phonon_meV": 43, "rms_displacement_along_one_axis_pm": {"O": {"0 K": 5.6, "300 K": 7.9}, "Ca": {"0 K": 5.4, "300 K": 10.1}, "Ta": {"0 K": 2.7, "300 K": 5.8}}, "volume_change_in_a_learned_potential_percent": {"0 K": 0.65, "300 K": 1.09}}, "measured": ["Measured on Ca2Ta2O7 (monoclinic weberite polytype): static permittivity 22.6 (ceramic, microwave frequency, corrected for porosity)."], "structure": {"origin_choice": 2, "cell": {"a": 10.432}, "sites": [["Ca", "16c", 0, 0, 0], ["Ta", "16d", 0.5, 0.5, 0.5], ["O", "8a", 0.125, 0.125, 0.125], ["O", "48f", 0.4326, 0.125, 0.125]], "relaxed_in": "r²SCAN", "starting_structure": "a measured one from the Crystallography Open Database"}, "ground_state": {"method": "r²SCAN", "program": "our DFT code", "energy_above_hull_meV_per_atom": 15, "band_gap_eV": 2.77, "band_gap_with_spin_orbit_eV": 2.72, "magnetic_order": "none"}, "notes_on_the_results": {"notes": ["A second learned potential, PET-MAD, gives its own expansion, likewise of a structure that it relaxed, which moves the gap by −6 meV at 0 K and −11 meV at 300 K, with a slope of −0.024 meV/K.", "Halving that mesh moves the shifts at 0 and 300 K by 21 and 16 meV, and the slope by 0.01 meV/K.", "In VASP's runs for the vibrations, the gap between the wave vectors of the ground state's edges is 2.77 eV before any shift.", "The remaining notes are on the crystal's structure and ground state.", "The crystal lies 15 meV per atom above another structure of this formula, one built by analogy with a form of Ca₂Nb₂O₇, in space group P2_1."]}, "run_times": {"this_property": ["Our DFT code, r²SCAN single point, 8 runs (22 atoms): from 8 s (4×4×4 k-mesh) to 15 s (5×5×5 k-mesh) on 4 vCPUs (AMD EPYC), summing to 98 s.", "Our DFT code, r²SCAN DFPT permittivity and Born charges with their ground state (22 atoms, 4×4×4 k-mesh, further k-points of its own for the field's response): 21 s on 4 vCPUs (AMD EPYC).", "The learned potential PET-OMAD, relaxation, and quasi-harmonic phonons in supercells (22-atom unit cell): 1.9 min on 4 vCPUs (Intel Xeon).", "Our DFT code, r²SCAN single point with band energies, 7 runs (22 atoms, 3×3×3 k-mesh, bands at 8 k-points): 8 to 14 s each on 4 vCPUs (AMD EPYC), summing to 73 s.", "The learned potential PET-MAD, relaxation, and quasi-harmonic phonons in supercells (22-atom unit cell): 2.2 min on 4 vCPUs (Intel Xeon)."]}}